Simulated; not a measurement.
{"formula": "RbZnIF2", "space_group": "Cmcm", "property": "relaxed structure and formation energy", "method": {"name": "r²SCAN+rVV10", "program": "dft"}, "notes": ["A learned potential took the relaxation's first steps, and DFT finished it. No distortion of lower symmetry was looked for, except any that an order of spins or orbitals brings, so the crystal may be unstable against one.", "The values with spin–orbit coupling rest on a further run, with no atom moved. All the others leave it out.", "The hull is built from a list of measured and predicted phases of these elements, in the same method. Most of those were relaxed by a learned potential and then loosely by DFT, which in a few left the potential's cell as it was.", "The formation energy is relative to bcc Rb, hcp Zn, solid I₂ and F₂ molecules.", "Our list of phases has no other structure of this formula, so none was compared.", "The gap of a halide in r²SCAN+rVV10 is typically 25 to 35% too narrow, by our tests.", "With spin–orbit coupling a gap in r²SCAN+rVV10 is usually too narrow, so it needn't be nearer the real one than the gap without."], "values": {"formation_energy_eV_per_atom": -2.2, "energy_above_hull_meV_per_atom": 82, "cohesive_energy_eV_per_atom": 3.35, "band_gap_eV": 3.58, "gap_is_direct": false, "least_direct_gap_eV": 3.6, "density_g_per_cm3": 4.05, "volume_Å3_per_atom": 25.91, "magnetic_order": "none", "formation_energy_with_spin_orbit_eV_per_atom": -2.194, "band_gap_with_spin_orbit_eV": 3.34, "least_direct_gap_with_spin_orbit_eV": 3.34, "dimensions_of_bonding": 3, "is_polar": false, "nearest_neighbours_Å": {"Zn–F": 2.01, "Zn–I": 2.58, "Rb–F": 2.89}, "neighbours": {"Rb": "4 F at 2.89 Å, 2 Zn at 3.48 Å and 4 I (2 at 3.60 and 2 at 3.73 Å)", "Zn": "4 F at 2.01 Å and 1 I at 2.58 Å [ZnF₄I square pyramid]", "I": "1 Zn at 2.58 Å and 4 Rb (2 at 3.60 and 2 at 3.73 Å)", "F": "2 Zn at 2.01 Å (98° apart) and 2 Rb at 2.89 Å"}, "shortest_distances_of_other_pairs_Å": {"Zn–Zn": 3.04}, "lowest_mixture_of_other_formulas": [{"formula": "RbZnF3", "space_group": "Pm-3m", "share_of_atoms": 0.667, "formation_energy_eV_per_atom": -2.866, "structure_is_by_analogy": true}, {"formula": "Rb2ZnI4", "space_group": "P2_1/m", "share_of_atoms": 0.233, "formation_energy_eV_per_atom": -1.3, "structure_is_from": "the Materials Project"}, {"formula": "ZnI2", "space_group": "I4_1/acd", "share_of_atoms": 0.1, "formation_energy_eV_per_atom": -0.673, "structure_is_from": "the Materials Project"}], "energy_above_that_mixture_meV_per_atom": 82}, "structure": {"cell": {"a": 6.7, "b": 13.595, "c": 5.688}, "sites": [["Rb", "4c", 0, 0.1081, 0.25], ["Zn", "4c", 0, 0.5396, 0.25], ["I", "4c", 0, 0.7291, 0.25], ["F", "8e", 0.3041, 0, 0]], "relaxed_in": "r²SCAN+rVV10", "before_relaxation": {"source": "a calculated one from the Alexandria database", "space_group": "Cmcm", "cell": {"a": 6.841, "b": 14.337, "c": 5.784}, "sites": [["Rb", "4c", 0, 0.1123, 0.25], ["Zn", "4c", 0, 0.5401, 0.25], ["I", "4c", 0, 0.7213, 0.25], ["F", "8e", 0.3041, 0, 0]]}}, "notes_on_the_results": {"notes": ["Through its 1 I and 4 F, Zn shares edges with 2 Zn. That count leaves out Rb.", "No moments survive from a start with parallel spins.", "The band gap is indirect, from the zone-boundary point k = (0, 1, 0) to Γ. The least direct gap lies at Γ. Here k is in the reciprocal axes of the conventional cell."], "on_the_method": {"known_error": "On compounds with a large volume per atom in our tests, it missed measured formation enthalpies by 0.06 eV per atom and volumes by 1.7% on average. Its competing phases and elements may have used any of our builds. Put on one zero, their energies agreed within 0.13 meV per atom in nine of ten, but about one magnetic run in fifty ended in another state."}}, "run_times": {"relaxation_and_ground_state": ["The learned potential PET-MAD, first guess at the structure, which DFT may not use (10 atoms): 14 s on 4 vCPUs (AMD EPYC).", "r²SCAN+rVV10 single point, 3 runs (10 atoms): from 10 s (24 k-points) to 20 s (160 k-points) on 4 vCPUs (Intel Xeon), summing to 45 s.", "r²SCAN+rVV10 relaxation (10 atoms, 36 k-points, 6 steps): 24 s on 4 vCPUs (Intel Xeon).", "r²SCAN+rVV10 single point with band energies (10 atoms, 32 k-points, bands at 57 k-points): 7 s on 16 vCPUs (Intel Xeon).", "r²SCAN+rVV10 single point with band energies (10 atoms, 32 k-points, bands at 19 k-points): 18 s on 4 vCPUs (Intel Xeon).", "r²SCAN+rVV10+SOC single point with band energies, 2 runs (10 atoms, 24 k-points): 9 s (bands at 9 k-points) and 15 s (with a search for the band edges over many further k-points) on 16 vCPUs (Intel Xeon).", "Together these used 15 vCPU-minutes."]}}